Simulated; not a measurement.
{"formula": "LiV3O8", "space_group": "P2_1/m", "property": "relaxed structure and ground state", "method": {"name": "HSEsol", "program": "dft", "in_general": "The crystal is relaxed with density functional theory in a plane-wave PAW code, using HSEsol, a hybrid of PBEsol with a quarter of exact exchange at short range, with spin. DFT starts from a learned potential's guess (PET-MAD or PET-OMat) where that lies near the starting structure, and from the starting structure too where the guess goes far. A few collinear magnetic orders are tried wherever a moment survives, and the relaxation keeps the starting symmetry unless such an order lowers it. All this is at 0 K, for perfectly ordered crystals, without zero-point energy, spin–orbit coupling, a Hubbard U or long-range dispersion forces. Here r²SCAN relaxes each crystal first and searches its magnetic orders. HSEsol then relaxes it again on a coarser k-mesh, and its energy is corrected to the usual mesh by the change that r²SCAN shows between the two. In HSE06, where we tested it, that leaves an error of about 2 meV per atom in an insulator, and up to 20 in a metal. Where both functionals give a crystal no moments and a gap of over 0.15 eV, and r²SCAN shows that the coarser mesh displaces its structure, that is corrected in the same way.", "caveats": ["HSEsol keeps HSE06's screening length, which HSE06's authors chose partly by its agreement with 13 solids' measured band gaps, and this crystal may have been among them."]}, "values": {"volume_Å3_per_atom": 10.96, "density_g_per_cm3": 3.63, "formation_energy_eV_per_atom": -2.423, "band_gap_eV": 3.04, "least_direct_gap_eV": 3.42, "magnetic_order": "none"}, "structure": {"cell": {"a": 6.651, "b": 3.524, "c": 11.612, "beta": 104.88}, "sites": [["Li", "2e", 0.1813, 0.25, 0.1819], ["V", "2e", 0.6948, 0.25, 0.0381], ["V", "2e", 0.7311, 0.25, 0.3081], ["V", "2e", 0.8734, 0.25, 0.5818], ["O", "2e", 0.0506, 0.25, 0.4276], ["O", "2e", 0.1819, 0.25, 0.6754], ["O", "2e", 0.3933, 0.25, 0.96], ["O", "2e", 0.5055, 0.25, 0.2225], ["O", "2e", 0.6733, 0.25, 0.452], ["O", "2e", 0.7683, 0.25, 0.6888], ["O", "2e", 0.8204, 0.25, 0.9389], ["O", "2e", 0.8709, 0.25, 0.1731]], "relaxed_in": "HSEsol", "starting_structure": "a calculated one from the Materials Project", "before_relaxation": {"space_group": "P2_1/m", "cell": {"a": 6.658, "b": 3.557, "c": 11.718, "beta": 104.44}, "sites": [["Li", "2e", 0.1839, 0.25, 0.1822], ["V", "2e", 0.6966, 0.25, 0.0385], ["V", "2e", 0.7292, 0.25, 0.307], ["V", "2e", 0.8699, 0.25, 0.5809], ["O", "2e", 0.0508, 0.25, 0.4286], ["O", "2e", 0.1827, 0.25, 0.6751], ["O", "2e", 0.3929, 0.25, 0.9582], ["O", "2e", 0.5001, 0.25, 0.2186], ["O", "2e", 0.6666, 0.25, 0.4515], ["O", "2e", 0.764, 0.25, 0.691], ["O", "2e", 0.8253, 0.25, 0.9375], ["O", "2e", 0.8752, 0.25, 0.1745]]}}, "notes_on_the_results": {"notes": ["Relaxed LiV₃O₈: space group P2_1/m, 24 atoms in the primitive cell, 10.96 Å³ per atom, 3.63 g/cm³", "Neighbours: Li has 6 O at 2.04 to 2.28 Å [LiO₆ octahedron, uneven bonds, angles 77 to 103°]. V1 has 5 O at 1.59 to 1.98 Å [distorted VO₅ square pyramid]. V2 has 6 O (1 at 1.57 and 5 at 1.81 to 2.22 Å) [VO₆ octahedron, uneven bonds, angles 73 to 107°]. V3 has 6 O (5 at 1.57 to 2.06 and 1 at 2.38 Å) [VO₆ octahedron, uneven bonds, angles 76 to 107°]. O1 has 4 V (2 at 1.84, 1 at 2.22 and 1 at 2.38 Å, the nearest two 146° apart). O2 and O3 have 3 V at 1.85 to 2.06 Å. O4 has 1 V at 1.57 Å and 1 Li at 2.09 Å. O5 has 2 V at 1.74 and 1.81 Å (120° apart). O6 and O7 have 1 V at 1.57 to 1.59 Å and 2 Li at 2.25 to 2.28 Å. O8 has 2 V at 1.70 and 2.02 Å and 1 Li at 2.04 Å. The shortest V–V distance is 3.07 Å, Li–V 3.24 Å and Li–Li 3.52 Å.", "Formation energy: −2.423 eV per atom, from bcc Li (space group Im-3m), bcc V (space group Im-3m, ferromagnetic in the lowest state that our search found in HSEsol, unlike the real metal) and O₂ molecules.", "Magnetism: no moments.", "r²SCAN had relaxed the crystal to 11.22 Å³ per atom.", "Band gap (HSEsol): 3.04 eV, indirect, from a point near k = (0.5, 0.45, −0.49) to the zone-boundary point k = (0.5, 0, 0). The least direct gap is 3.42 eV, at a point near k = (0.33, 0, −0.22). On this structure r²SCAN's gap is 1.97 eV, and its least direct gap is 2.34 eV. Here k is in the reciprocal axes of the conventional cell."]}, "run_times": {"this_calculation": ["The learned potential PET-OMat, first guess at the structure, which DFT may not use (24 atoms): 15 s on 4 vCPUs (AMD EPYC).", "r²SCAN single point, 3 runs (24 atoms): from 7 s (40 k-points, spin-polarised) to 16 s (144 k-points) on 16 vCPUs, summing to 31 s.", "r²SCAN single point (24 atoms, 18 k-points): 6 s on 4 vCPUs (AMD EPYC).", "r²SCAN relaxation (24 atoms, 40 k-points, 10 steps): 10 s on 16 vCPUs (AMD EPYC).", "HSEsol relaxation (24 atoms, 18 k-points, 7 steps): 5.7 min on 16 vCPUs (Intel Xeon).", "r²SCAN single point with band energies, 2 runs (24 atoms, 40 k-points): 9 s (bands at 42 k-points) and 15 s (bands at 100 k-points) on 16 vCPUs (Intel Xeon).", "HSEsol single point with band energies (24 atoms, 40 k-points, bands at 4 k-points): 87 s on 16 vCPUs (AMD EPYC).", "Together these used 2.2 vCPU-hours."]}}